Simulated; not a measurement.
{"formula": "NiSi", "space_group": "Pnma", "property": "relaxed structure and ground state", "method": {"name": "AM05", "program": "VASP 6.6.1", "in_general": "The crystal is relaxed with density functional theory in VASP, a plane-wave PAW code, using AM05, a GGA functional, with spin. DFT starts from a learned potential's guess (PET-MAD or PET-OMat) where that lies near the starting structure, and from the starting structure too where the guess goes far. A few collinear magnetic orders are tried wherever a moment survives, and the relaxation keeps the starting symmetry unless such an order lowers it. All this is at 0 K, for perfectly ordered crystals, without zero-point energy, spin–orbit coupling, a Hubbard U or long-range dispersion forces. VASP gives the energies, forces and stresses, and our own optimiser moves the atoms and the cell, with the stress corrected for the finite cutoff."}, "structure": {"cell": {"a": 5.107, "b": 3.342, "c": 5.506}, "sites": [["Ni", "4c", 0.01, 0.25, 0.1862], ["Si", "4c", 0.1778, 0.25, 0.5864]], "relaxed_in": "AM05", "starting_structure": "a measured one from the Crystallography Open Database", "before_relaxation": {"space_group": "Pnma", "cell": {"a": 5.173, "b": 3.338, "c": 5.605}, "sites": [["Ni", "4c", 0.0078, 0.25, 0.1875], ["Si", "4c", 0.1787, 0.25, 0.5825]]}}, "values": {"volume_Å3_per_atom": 11.74, "density_g_per_cm3": 6.13, "formation_energy_eV_per_atom": -0.615, "band_gap_eV": 0.0, "magnetic_order": "none"}, "measured": ["Measured at an unlisted temperature: a = 5.173 Å, b = 3.338 Å and c = 5.605 Å (Lord et al., Journal of Applied Crystallography, 2015; COD 2300558). The relaxed volume is 2.9% smaller. In the measured cell, the relaxed fractional coordinates put every atom within 0.03 Å of its measured place."], "notes_on_the_results": {"notes": ["Relaxed NiSi: space group Pnma, 8 atoms in the primitive cell, 11.74 Å³ per atom, 6.13 g/cm³", "Neighbours: Ni has 6 Si at 2.27 to 2.37 Å and 4 Ni at 2.65 Å. Si has 6 Ni at 2.27 to 2.37 Å and 2 Si at 2.64 Å.", "Formation energy: −0.615 eV per atom, from ferromagnetic fcc Ni (space group Fm-3m) and Si (space group Fd-3m).", "Magnetism: no moments. No lower state came from starting with parallel spins.", "Band gap (AM05): none, so it is a metal. Its electrons could fill whole bands, but these overlap the next by at least 1.91 eV. The density of states at the Fermi level, averaged over about 0.1 eV, is 0.25 per eV per atom."]}, "run_times": {"this_calculation": ["VASP, AM05 single point, 4 runs (8 atoms): from 35 s (240 k-points, light settings) to 99 s (240 k-points, spin-polarised, light settings) on 16 vCPUs, summing to 4.2 min.", "The learned potential PET-OMat, finite-difference Hessian to precondition DFT's relaxation, 3 runs (8 atoms): 9 to 11 s each on 4 vCPUs (AMD EPYC), summing to 29 s.", "VASP, AM05 relaxation, 3 runs (8 atoms): from 96 s (210 k-points, 5 steps) to 5.7 min (224 k-points, 12 steps) on 16 vCPUs (Intel Xeon), summing to 10 min.", "VASP, AM05 single point with band energies (8 atoms, 480 k-points, bands at 222 k-points): 90 s on 16 vCPUs (Intel Xeon).", "Together these used 4.2 vCPU-hours."]}}